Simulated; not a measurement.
{"material": "amorphous Ta₄₃Zr₂₈Y₂₄Hf₅ oxide", "family": "amorphous high-κ oxides", "design": {"base": "Ta", "second": "Hf", "second_percent": 5, "third": "Zr", "third_percent": 28, "fourth": "Y", "fourth_percent": 24, "nitrogen": 0}, "nominal_atomic_percent": {"Hf": 1.62, "O": 67.69, "Ta": 13.89, "Y": 7.75, "Zr": 9.05}, "method": "One cell of this glass, which learned potentials quenched from the melt and DFT then relaxed. One cell's values scatter about the glass's. Springs kept the hot anions from pairing. So fast a quench leaves more disorder than a real glass has, and the composition may really crystallise or unmix. VASP then calculated the cells in r²SCAN+rVV10 at one k-point, without spin. A cell counts as relaxed if no force is over 0.15 eV/Å. A learned potential proposes how the ions follow a strain or a field, and directions in which it slides are pinned. That can leave one cell's modulus a fifth too high. The moduli are Voigt's averages, an upper bound. Neighbours are counted within 1.32 times the cation's usual distance to its three nearest anions, and their means are over the cations. The mean bond length averages each kind of bond's median. The formation energy is from the elements' crystals and molecules, whose runs had their own cutoff and k-meshes, with no correction. The electrons' responses are plain r²SCAN's. The spectrum is of independent electrons on a finer mesh, with the empty bands raised by HSE06's shift. Tauc's line is fitted where α is 30,000 to 200,000 per cm, and no gap is given where it ends well below the cells' lowest transitions. The index is at 633 nm, from ε∞ in a finite field, with that spectrum's dispersion.", "check_against_measurements": {"summary": "Against measurements on dense films and bulk glasses of oxides and oxynitrides, this method's mean error, and its root-mean-square error in a change, were: density 1% low and 5% (45 cases); Young's modulus 18% low and 21% (29 cases); index 1% high and 3% (34 cases); dielectric constant κ 3% low and 37% (76 cases); Tauc gap 13% low and 23% (31 cases, and 1 with no value). Over amorphous materials of all sorts, they were 1% high and 2% for 50 bond lengths, and 1% high and 13% for 53 coordination numbers. No formation energy or thermal conductivity was compared.", "properties": {"density": {"bar": "met", "least_change_taken_as_resolved": "12%"}, "Young's modulus": {"bar": "missed, with an error in a change of 21% (23% among films), against a bar of 11% and 64% for predicting no change", "least_change_taken_as_resolved": "26%"}, "refractive index": {"bar": "missed, with an error in a change of 4.1% among films, against a bar of 3.5% and 19% for predicting no change", "least_change_taken_as_resolved": "7%"}, "dielectric constant κ": {"bar": "missed, with an error in a change of 37% (45% among films), against a bar of 15% and 90% for predicting no change", "least_change_taken_as_resolved": "57%"}, "Tauc gap": {"bar": "missed, with an error in a change of 23%, against a bar of 9% and 39% for predicting no change", "least_change_taken_as_resolved": "26%"}, "mean bond length": {"bar": "missed, with an error in a change of 2.7% among films, against a bar of 2% and 22% for predicting no change", "least_change_taken_as_resolved": "4%"}, "mean coordination number": {"bar": "missed, with an error in a change of 13% (15% among films), against a bar of 10% and 69% for predicting no change", "least_change_taken_as_resolved": "17%"}}}, "atoms_in_the_cell": {"Hf": 2, "O": 69, "Ta": 14, "Y": 8, "Zr": 9}, "density_g_per_cm3": 6.404, "youngs_modulus_gpa": 84.422, "mean_coordination": 5.909, "mean_bond_length_angstrom": 2.094, "formation_energy_ev_per_atom": -3.413, "static_dielectric_constant": 17.309, "refractive_index": 2.025, "tauc_gap_ev": 5.028, "bulk_modulus_gpa": 83.164, "shear_modulus_gpa": 31.718, "electronic_dielectric_constant": 3.962, "hse06_gap_between_levels_at_gamma_ev": 5.023, "failures": [], "structure_from_the_learned_potential": {"cubic_cell_side_angstrom": 11.29, "positions_angstrom": {"Hf": [[10.54, 1.918, 5.639], [7.192, 5.006, 9.334]], "O": [[7.381, 10.719, 6.541], [5.498, 9.774, 8.523], [7.282, 5.684, 4.199], [3.46, 3.982, 4.813], [7.412, 4.561, 7.263], [1.852, 10.766, 11.17], [10.377, 8.519, 5.984], [5.924, 5.845, 10.972], [9.912, 9.073, 10.341], [4.448, 2.354, 3.002], [0.075, 5.567, 0.874], [3.08, 9.593, 4.133], [2.933, 1.383, 5.114], [8.797, 4.536, 2.126], [0.483, 2.617, 4.255], [0.887, 7.356, 10.254], [3.472, 7.801, 9.479], [9.01, 1.285, 11.208], [1.341, 2.452, 7.332], [8.04, 8.873, 8.289], [1.108, 8.517, 1.065], [1.808, 2.636, 10.968], [0.284, 9.908, 3.508], [5.449, 0.675, 5.206], [0.046, 1.31, 9.531], [6.586, 3.18, 4.983], [9.429, 0.62, 4.609], [5.41, 4.019, 9.348], [5.266, 8.335, 5.771], [8.447, 5.231, 11.033], [7.092, 10.369, 10.507], [10.48, 3.503, 10.149], [8.409, 10.044, 1.494], [2.02, 4.226, 2.65], [8.045, 3.104, 9.664], [5.053, 5.106, 2.38], [4.138, 9.702, 0.762], [9.695, 2.42, 7.4], [0.129, 0.055, 6.074], [3.108, 5.966, 7.708], [3.728, 6.618, 4.652], [8.731, 6.328, 8.722], [9.44, 3.544, 4.848], [8.684, 9.434, 4.233], [10.828, 10.82, 0.497], [4.713, 1.609, 11.119], [6.995, 7.433, 1.931], [9.561, 5.935, 6.125], [5.826, 6.475, 8.502], [1.639, 7.594, 6.003], [6.271, 1.227, 8.472], [3.016, 9.323, 7.07], [11.144, 6.401, 3.808], [2.639, 6.817, 2.311], [10.717, 2.661, 1.495], [6.837, 3.254, 1.051], [8.934, 0.099, 8.93], [1.857, 0.931, 2.126], [3.312, 0.65, 8.717], [4.363, 2.821, 6.938], [6.463, 0.574, 2.031], [1.308, 9.584, 8.994], [3.007, 3.646, 8.932], [0.991, 4.931, 5.866], [6.062, 9.586, 3.423], [2.853, 5.591, 11.122], [11.089, 7.148, 7.927], [7.639, 7.454, 6.296], [0.78, 4.798, 8.72]], "Ta": [[7.116, 10.87, 8.337], [3.485, 5.361, 3.276], [1.582, 6.592, 0.732], [7.947, 4.548, 5.496], [4.891, 2.372, 5.165], [10.372, 10.114, 4.804], [8.885, 10.593, 11.156], [0.045, 6.515, 5.599], [5.531, 2.001, 1.445], [1.102, 3.043, 9.265], [3.392, 8.381, 5.412], [9.192, 7.62, 7.408], [0.475, 9.407, 10.726], [9.455, 1.929, 9.163]], "Y": [[2.192, 0.275, 6.888], [10.518, 5.816, 9.892], [6.228, 9.487, 1.315], [10.82, 4.338, 2.994], [2.368, 10.016, 2.091], [7.246, 11.172, 4.243], [3.65, 10.036, 9.921], [7.103, 7.883, 4.16]], "Zr": [[8.974, 3.336, 0.518], [2.276, 2.324, 3.486], [1.862, 7.741, 8.194], [6.146, 8.12, 7.553], [6.939, 5.566, 1.423], [0.599, 1.304, 0.524], [4.602, 2.178, 9.069], [2.606, 4.183, 6.866], [4.162, 5.7, 9.593]]}}, "structure_relaxed_by_dft": {"cubic_cell_side_angstrom": 11.274, "positions_angstrom": {"Hf": [[10.536, 1.923, 5.643], [7.189, 5.007, 9.33]], "O": [[7.377, 10.694, 6.51], [5.478, 9.78, 8.494], [7.265, 5.668, 4.196], [3.457, 3.975, 4.804], [7.397, 4.563, 7.26], [1.84, 10.752, 11.171], [10.363, 8.521, 5.985], [5.919, 5.812, 10.959], [9.888, 9.042, 10.325], [4.446, 2.348, 3.005], [0.065, 5.544, 0.874], [3.073, 9.615, 4.142], [2.933, 1.394, 5.116], [8.796, 4.54, 2.135], [0.48, 2.606, 4.238], [0.911, 7.335, 10.236], [3.489, 7.789, 9.465], [8.976, 1.28, 11.19], [1.321, 2.45, 7.3], [8.003, 8.861, 8.296], [1.087, 8.497, 1.06], [1.798, 2.647, 10.962], [0.294, 9.9, 3.496], [5.439, 0.66, 5.197], [0.046, 1.314, 9.519], [6.603, 3.159, 4.989], [9.423, 0.632, 4.598], [5.405, 4.013, 9.312], [5.259, 8.335, 5.755], [8.449, 5.238, 11.029], [7.063, 10.347, 10.485], [10.467, 3.492, 10.128], [8.386, 10.033, 1.5], [2.021, 4.233, 2.644], [8.03, 3.114, 9.668], [5.058, 5.102, 2.371], [4.12, 9.677, 0.76], [9.661, 2.413, 7.39], [0.127, 0.049, 6.073], [3.103, 5.954, 7.688], [3.724, 6.606, 4.659], [8.724, 6.319, 8.717], [9.444, 3.546, 4.857], [8.672, 9.422, 4.223], [10.801, 10.813, 0.468], [4.707, 1.598, 11.095], [6.979, 7.427, 1.932], [9.54, 5.944, 6.128], [5.827, 6.465, 8.505], [1.635, 7.587, 6.0], [6.289, 1.241, 8.459], [3.021, 9.306, 7.068], [11.116, 6.419, 3.788], [2.643, 6.836, 2.316], [10.702, 2.651, 1.496], [6.848, 3.249, 1.057], [8.925, 0.088, 8.924], [1.857, 0.914, 2.142], [3.3, 0.653, 8.702], [4.354, 2.818, 6.932], [6.441, 0.568, 2.014], [1.318, 9.565, 8.979], [2.996, 3.637, 8.912], [0.98, 4.927, 5.826], [6.047, 9.577, 3.419], [2.86, 5.571, 11.12], [11.078, 7.148, 7.921], [7.621, 7.453, 6.3], [0.776, 4.79, 8.687]], "Ta": [[7.111, 10.851, 8.312], [3.487, 5.365, 3.268], [1.579, 6.573, 0.738], [7.94, 4.538, 5.496], [4.888, 2.364, 5.159], [10.357, 10.11, 4.791], [8.858, 10.575, 11.136], [0.038, 6.521, 5.583], [5.522, 2.007, 1.437], [1.102, 3.032, 9.245], [3.389, 8.376, 5.4], [9.18, 7.623, 7.41], [0.471, 9.385, 10.705], [9.434, 1.929, 9.161]], "Y": [[2.203, 0.251, 6.871], [10.507, 5.806, 9.884], [6.208, 9.459, 1.309], [10.812, 4.338, 2.994], [2.363, 9.98, 2.096], [7.238, 11.167, 4.225], [3.649, 10.029, 9.913], [7.085, 7.874, 4.155]], "Zr": [[8.97, 3.33, 0.525], [2.275, 2.326, 3.487], [1.866, 7.716, 8.182], [6.117, 8.107, 7.547], [6.953, 5.552, 1.437], [0.624, 1.287, 0.536], [4.609, 2.179, 9.048], [2.59, 4.172, 6.843], [4.168, 5.687, 9.589]]}}, "run_times": ["melt and quench on the learned potential PET-MAD-S 1.6 (with VASP's single points, to correct its pressure), 6 runs (99 to 102 atoms): 7,761 to 8,433 s each on 4 vCPUs (AMD EPYC).", "r²SCAN+rVV10 relaxation in VASP, 6 runs (99 to 102 atoms): 374 to 1,901 s each on 16 vCPUs (AMD EPYC, Intel Xeon).", "r²SCAN response to a field in VASP, 4 runs (99 to 102 atoms): 1,719 to 2,940 s each on 16 vCPUs (AMD EPYC, Intel Xeon).", "r²SCAN+rVV10 force constants in VASP, 4 runs (99 to 102 atoms): 494 to 948 s each on 16 vCPUs (AMD EPYC, Intel Xeon).", "r²SCAN+rVV10 elastic constants in VASP, 6 runs (99 to 102 atoms): 840 to 1,404 s each on 16 vCPUs (AMD EPYC, Intel Xeon).", "HSE06 levels in VASP, 4 runs (99 to 102 atoms): 278 to 382 s each on 16 vCPUs (AMD EPYC, Intel Xeon).", "r²SCAN optical spectrum in VASP, 4 runs (99 to 102 atoms): 742 to 1,134 s each on 16 vCPUs (AMD EPYC, Intel Xeon)."]}